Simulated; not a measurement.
{"formula": "Na2PbUO6", "space_group": "R3", "property": "relaxed structure and formation energy", "method": {"name": "r²SCAN", "program": "dft", "known_error": "On compounds of Pa to Cm in our tests, with or without rVV10, it missed over 50 measured formation enthalpies by 0.07 to 0.08 eV per atom and 147 volumes by 2.2% on average. Its competing phases and elements may have used any of our builds. Put on one zero, their energies agreed within 0.13 meV per atom in nine of ten, but about one magnetic run in fifty ended in another state."}, "notes": ["A learned potential took the relaxation's first steps, and DFT finished it. No distortion of lower symmetry was looked for, except any that an order of spins or orbitals brings, so the crystal may be unstable against one.", "The values with spin–orbit coupling rest on a further run, with no atom moved. All the others leave it out. With Pa to Cm we haven't tested the coupling's effect on the formation energy against measurement, and it can differ much between functionals and between programs.", "The hull is built from a list of measured and predicted phases of these elements, in the same method. Most of those were relaxed by a learned potential and then loosely by DFT, which in a few left the potential's cell as it was.", "In our tests the cohesive energies of Th to Cm missed by up to 1 eV per atom.", "Without spin–orbit coupling, which lowers free atoms of Tl, Pb, Bi and Po, the cohesive energy is too high.", "A label such as Na1 counts that element's sites, in the structure's order.", "The formation energy is relative to bcc Na, fcc Pb, α-U and O₂ molecules.", "Our list of phases has no other structure of this formula, so none was compared.", "Uranium has no stable isotope, so this crystal is radioactive.", "Where empty 5f levels set the gap, that in r²SCAN can be far narrower than a hybrid functional's, and we haven't tested it against measurement.", "With spin–orbit coupling a gap in r²SCAN is usually too narrow, so it needn't be nearer the real one than the gap without."], "values": {"formation_energy_eV_per_atom": -2.233, "energy_above_hull_meV_per_atom": 27, "cohesive_energy_eV_per_atom": 4.98, "band_gap_eV": 1.95, "gap_is_direct": false, "least_direct_gap_eV": 2.12, "density_g_per_cm3": 7.07, "volume_Å3_per_atom": 13.78, "magnetic_order": "none", "formation_energy_with_spin_orbit_eV_per_atom": -2.234, "band_gap_with_spin_orbit_eV": 1.75, "least_direct_gap_with_spin_orbit_eV": 1.77, "dimensions_of_bonding": 3, "is_polar": true, "nearest_neighbours_Å": {"U–O": 2.07, "Pb–O": 2.16, "Na–O": 2.35}, "neighbours": {"Na1": "6 O (3 at 2.35 and 3 at 2.65 Å)", "Na2": "6 O (3 at 2.36 and 3 at 2.66 Å)", "Pb": "6 O (3 at 2.16 and 3 at 2.19 Å) [PbO₆ octahedron, angles 87 to 94°]", "U": "6 O (3 at 2.07 and 3 at 2.08 Å) [UO₆ octahedron]", "O1": "1 U at 2.07 Å, 1 Pb at 2.19 Å and 2 Na at 2.36 and 2.65 Å", "O2": "1 U at 2.08 Å, 1 Pb at 2.16 Å and 2 Na at 2.35 and 2.66 Å"}, "shortest_distances_of_other_pairs_Å": {"Na–Pb": 3.31, "Na–U": 3.32}, "lowest_mixture_of_other_formulas": [{"formula": "Na2UO4", "space_group": "Pbam", "share_of_atoms": 0.7, "formation_energy_eV_per_atom": -2.816, "structure_is_from": "the Materials Project"}, {"formula": "PbO2", "space_group": "P4_2/mnm", "share_of_atoms": 0.3, "formation_energy_eV_per_atom": -0.964, "structure_is_from": "the Materials Project"}], "energy_above_that_mixture_meV_per_atom": 27}, "structure": {"cell": {"a": 5.735, "c": 14.518}, "sites": [["Na", "3a", 0, 0, 0], ["Na", "3a", 0, 0, 0.4984], ["Pb", "3a", 0, 0, 0.2282], ["U", "3a", 0, 0, 0.7268], ["O", "9b", 0.0005, 0.4062, 0.4705], ["O", "9b", 0.0788, 0.7291, 0.3076]], "relaxed_in": "r²SCAN", "before_relaxation": {"source": "a calculated one from the Alexandria database", "space_group": "R3", "cell": {"a": 5.807, "c": 14.693}, "sites": [["Na", "3a", 0, 0, 0], ["Na", "3a", 0, 0, 0.499], ["Pb", "3a", 0, 0, 0.2304], ["U", "3a", 0, 0, 0.7289], ["O", "9b", 0.0037, 0.4103, 0.4728], ["O", "9b", 0.0816, 0.7308, 0.3107]]}}, "notes_on_the_results": {"notes": ["Through its 6 O, Na1 shares a face with 1 Pb, edges with 3 U, and corners with 6 Na (Na–O–Na 109 to 110°) and 3 Pb. Through its 6 O, Na2 shares a face with 1 U, edges with 3 Pb, and corners with 6 Na (Na–O–Na 109 to 110°) and 3 U. Through its 6 O, Pb shares a face with 1 Na, edges with 3 Na, and corners with 3 Na and 6 U. Through its 6 O, U shares a face with 1 Na, edges with 3 Na, and corners with 3 Na and 6 Pb.", "No moments survive from a start with parallel spins.", "The band gap is indirect, from the zone-boundary point k = (0.5, 0, 0.5) to the zone-boundary point k = (0, 0, 1.5). The least direct gap lies at the zone-boundary point k = (0, 0, 1.5). Here k is in the reciprocal axes of the conventional cell."]}, "run_times": {"relaxation_and_ground_state": ["The learned potential PET-OMat, first guess at the structure, which DFT may not use (10 atoms): 8 s on 4 vCPUs (AMD EPYC).", "r²SCAN single point, 3 runs (10 atoms): from 4 s (50 k-points) to 19 s (7×7×7 k-mesh) on 4 vCPUs, summing to 30 s.", "r²SCAN relaxation (10 atoms, 4×4×4 k-mesh, 9 steps): 31 s on 4 vCPUs (AMD EPYC).", "r²SCAN single point with band energies, 2 runs (10 atoms, 4×4×4 k-mesh): 8 s (bands at 48 k-points) and 13 s (bands at 82 k-points) on 4 vCPUs.", "r²SCAN+SOC single point with band energies (10 atoms, 50 k-points, bands at 8 k-points): 7 s on 4 vCPUs (AMD EPYC).", "r²SCAN+SOC single point with band energies (10 atoms, 50 k-points, with a search for the band edges over many further k-points): 18 s on 16 vCPUs (Intel Xeon).", "Together these used 11 vCPU-minutes."]}}